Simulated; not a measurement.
{"formula": "ScTe", "space_group": "P6_3/mmc", "property": "dilute substitutional solute", "of": {"solute": "Si"}, "method": {"name": "r²SCAN+rVV10 supercell, relaxed in a fixed cell and corrected for its strain", "program": "dft", "known_error": "In pure non-magnetic metals, plain r²SCAN missed 22 measured heats of solution by 0.13 eV on average and up to 0.5, 32 changes of volume by 0.6 Å³ and up to 3.8, with transition metals' the worst, and 18 bindings with a vacancy by 0.07 eV and up to 0.2, and all three heats at saturation were 0.3 to 0.7 eV too high; no compound was checked."}, "notes": ["One atom of Si took the place of one of Te or Sc in a supercell of 48 atoms that repeats every 10.7 Å, and the atoms were relaxed in the fixed cell. Each of two unlike sites was calculated.", "No site between the atoms was calculated. Each relaxation kept its starting symmetry, so a lower form with less would have been missed. Zero-point motion and the entropy of vibrations are left out.", "The values leave out spin–orbit coupling."], "values": {"replaces": "Te", "heat_of_solution_from_its_element_eV": -1.7, "chemical_potential_of_the_replaced_atom_for_that_heat_from_its_element_eV": -2.6, "heat_of_solution_at_saturation_eV": 0.1, "change_of_volume_Å3_per_solute_atom": -6.0}, "structure": {"cell": {"a": 4.116, "c": 6.902}, "sites": [["Sc", "2a", 0, 0, 0], ["Te", "2c", "1/3", "2/3", 0.25]], "relaxed_in": "r²SCAN+rVV10", "starting_structure": "a calculated one from the Materials Project"}, "ground_state": {"method": "r²SCAN+rVV10", "program": "dft", "energy_above_hull_meV_per_atom": 0, "magnetic_order": "none"}, "notes_on_the_results": {"notes": ["Its heat of solution on Te is −1.70 eV, counted from Si (space group Fd-3m), so dissolving it gives off heat. That is for the growth of the host that favours the solute most, with a chemical potential, counted from the element at 0 K, of −2.60 eV for Te, in equilibrium with solid Sc₃Te₂ from Alexandria. It would be 3.35 eV on Sc, in the growth that favours each. So those differences aren't site preferences. In a growth in which the host is poorest in Te, the Si prefers the site of Te to that of Sc by 5.38 eV. In a growth in which the host is poorest in Sc, the Si prefers the site of Te to that of Sc by 4.73 eV. At saturation the heat on Te is 0.10 eV, with chemical potentials, counted from the elements at 0 K, of −1.48 eV for Si and −2.27 eV for Te, in equilibrium with solid Sc₇Te₈ from our own calculations and solid Sc₅Si₂Te₂ from Alexandria. That heat depends on how stable solid Sc₇Te₈ and solid Sc₅Si₂Te₂ really are, for which only a predicted structure was used. The higher that is, the less dissolves.", "Relaxing moves the nearest atoms: 6 Sc by 0.21 Å inwards on average. By the cell's stress and the host's bulk modulus, each atom of Si would shrink the crystal by 6.0 Å³, or 24% of a mean atom's volume. No moment was put on the solute.", "The remaining notes are on the crystal's structure and ground state.", "Another structure of this formula, a measured one (COD 2018282) in space group P6_3/mmc too but with its atoms arranged differently, lies 17 meV per atom above the crystal."]}, "run_times": {"this_property": ["Choice of a supercell: 3 s on 16 vCPUs (AMD EPYC).", "r²SCAN+rVV10 single point, 7 runs: from 20 s (4 atoms, 1,344 k-points) to 1.7 min (48 atoms, 112 k-points) on 16 vCPUs (AMD EPYC), summing to 6.0 min.", "r²SCAN+rVV10 relaxation in a fixed cell, 4 runs (48 atoms, 3×3×3 k-mesh): from 27 s (4 steps) to 64 s (3 steps) on 16 vCPUs (AMD EPYC), summing to 2.9 min.", "Together these used 2.4 vCPU-hours.", "Its runs, timed or not, include those on the perfect crystal, but not any shared ones behind its elements' energies and its competing phases."]}}